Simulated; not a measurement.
{"formula": "AgNbO3", "space_group": "Pbcm", "property": "relaxed structure and ground state", "method": {"name": "optB88-vdW", "program": "VASP 6.6.1", "in_general": "The crystal is relaxed with density functional theory in VASP, a plane-wave PAW code, using optB88-vdW, a nonlocal van der Waals functional, with spin. DFT starts from a learned potential's guess (PET-MAD or PET-OMat) where that lies near the starting structure, and from the starting structure too where the guess goes far. A few collinear magnetic orders are tried wherever a moment survives, and the relaxation keeps the starting symmetry unless such an order lowers it. All this is at 0 K, for perfectly ordered crystals, without zero-point energy, spin–orbit coupling or a Hubbard U. VASP gives the energies, forces and stresses, and our own optimiser moves the atoms and the cell, with the stress corrected for the finite cutoff."}, "structure": {"cell": {"a": 5.59, "b": 5.662, "c": 15.669}, "sites": [["Ag", "4c", 0.2428, 0.25, 0], ["Ag", "4d", 0.239, 0.2244, 0.25], ["Nb", "8e", 0.256, 0.7211, 0.125], ["O", "4c", 0.812, 0.25, 0], ["O", "4d", 0.3086, 0.7718, 0.25], ["O", "8e", 0.0407, 0.0331, 0.6406], ["O", "8e", 0.4607, 0.0416, 0.1094]], "relaxed_in": "optB88-vdW", "starting_structure": "a measured one from the Crystallography Open Database", "before_relaxation": {"space_group": "Pbcm", "cell": {"a": 5.546, "b": 5.603, "c": 15.636}, "sites": [["Ag", "4c", 0.2445, 0.25, 0], ["Ag", "4d", 0.2423, 0.2274, 0.25], ["Nb", "8e", 0.2548, 0.7234, 0.125], ["O", "4c", 0.8043, 0.25, 0], ["O", "4d", 0.3022, 0.7664, 0.25], ["O", "8e", 0.0334, 0.0273, 0.6387], ["O", "8e", 0.4662, 0.0364, 0.1113]]}}, "values": {"volume_Å3_per_atom": 12.4, "density_g_per_cm3": 6.66, "formation_energy_eV_per_atom": -2.089, "band_gap_eV": 1.7, "least_direct_gap_eV": 1.74, "magnetic_order": "none"}, "measured": ["Measured at 292 K: a = 5.546 Å, b = 5.603 Å and c = 15.636 Å (Fábry et al., Acta Crystallographica C, 2000; COD 1100916). The relaxed volume is 2.1% larger. In the measured cell, the relaxed fractional coordinates put every atom within 0.06 Å of its measured place."], "notes_on_the_results": {"notes": ["Relaxed AgNbO₃: space group Pbcm, 40 atoms in the primitive cell, 12.40 Å³ per atom, 6.66 g/cm³", "Neighbours: Ag1 has 9 O (3 at 2.41 and 6 at 2.76 to 2.90 Å) [3 more O at 3.15 to 3.18 Å]. Ag2 has 8 O at 2.46 to 2.74 Å [2 more O at 3.07 to 3.12 Å]. Nb has 6 O at 1.89 to 2.18 Å [NbO₆ octahedron, uneven bonds, angles 83 to 98°]. O1 has 2 Nb at 2.00 Å (158° apart) and 3 Ag (1 at 2.41 and 2 at 2.85 Å). O2 has 2 Nb at 2.00 Å (156° apart) and 2 Ag at 2.54 and 2.59 Å. O3 has 2 Nb at 1.89 and 2.18 Å (163° apart) and 3 Ag (1 at 2.46, 1 at 2.74 and 1 at 2.76 Å). O4 has 2 Nb at 1.90 and 2.16 Å (151° apart) and 3 Ag (1 at 2.41, 1 at 2.73 and 1 at 2.90 Å). The shortest Ag–Nb distance is 3.31 Å, Ag–Ag 3.89 Å and Nb–Nb 3.92 Å.", "Formation energy: −2.089 eV per atom, from fcc Ag (space group Fm-3m), bcc Nb (space group Im-3m) and O₂ molecules.", "Magnetism: no moments survive from a start with parallel spins.", "Band gap (optB88-vdW): 1.70 eV, indirect, from a point near k = (0.45, 0.15, 0) to a point near k = (0.5, 0.48, 0). The least direct gap is 1.74 eV, at a point near k = (0.5, 0.47, 0). Here k is in the reciprocal axes of the conventional cell."]}, "run_times": {"this_calculation": ["The learned potential PET-MAD, first guess at the structure, which DFT may not use (40 atoms): 9 s on 4 vCPUs (AMD EPYC).", "VASP, optB88-vdW single point, 2 runs (40 atoms): 20 min (12 k-points, spin-polarised, light settings) and 23 min (50 k-points) on 32 vCPUs.", "The learned potential PET-OMat, finite-difference Hessian to precondition DFT's relaxation (40 atoms): 18 s on 4 vCPUs (AMD EPYC).", "VASP, optB88-vdW relaxation (40 atoms, 12 k-points, 5 steps): 24 min on 32 vCPUs (AMD EPYC).", "VASP, optB88-vdW single point with band energies (40 atoms, 18 k-points, bands at 119 k-points): 49 min on 32 vCPUs (AMD EPYC).", "Together these used 62 vCPU-hours."]}}